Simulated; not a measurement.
{"formula": "Ca2P2S6", "space_group": "R-3", "property": "band gap", "method": {"name": "HSE06, without phonons or spin–orbit coupling, but for the values that name the coupling", "program": "dft", "known_error": "In our tests on 150 semiconductors to which it gave 1 to 4 eV, HSE06 missed the measured gap by 0.3 eV on average, and was up to about 1 eV too narrow in ionic ones."}, "notes": ["HSE06's band edges were sought on its k-mesh, at points where the ground state's bands lie at or near their edges, and where its own levels pointed to a narrower gap. So a place that symmetry doesn't fix is usually taken from those bands, and is only rough.", "Coordinates of k are in the reciprocal axes of the conventional cell."], "caution": "The crystal's structure or ground state is in some doubt; see the notes after the results.", "values": {"band_gap_eV": 3.78, "gap_type": "indirect", "valence_top_at": "zone-boundary point k = (0, 0.5, 1)", "conduction_bottom_at": "near k = (0.32, 0.33, 0.03)", "least_direct_gap_eV": 3.86, "least_direct_gap_at": "near k = (0.69, −0.36, 0.17)", "band_gap_with_spin_orbit_eV": 3.78}, "structure": {"cell": {"a": 6.496, "c": 19.384}, "sites": [["Ca", "6c", 0, 0, 0.1831], ["P", "6c", 0, 0, 0.443], ["S", "18f", 0.0431, 0.32, 0.5861]], "relaxed_in": "r²SCAN+rVV10", "starting_structure": "a calculated one from the Open Quantum Materials Database"}, "ground_state": {"method": "r²SCAN+rVV10", "program": "dft", "energy_above_hull_meV_per_atom": 74, "band_gap_eV": 3.05, "magnetic_order": "none"}, "notes_on_the_results": {"notes": ["Spin–orbit coupling doesn't change the gap in r²SCAN on this structure, and so is taken not to change HSE06's.", "The remaining notes are on the crystal's structure and ground state.", "The crystal lies 74 meV per atom above another structure of this formula, one from the Materials Project in space group P2_1/c."]}, "run_times": {"this_property": ["HSE06 single point with band energies (10 atoms, 25 k-points, bands at 5 k-points): 14 s on 16 vCPUs (AMD EPYC).", "r²SCAN single point, 2 runs (10 atoms): 6 s (50 k-points) and 10 s (196 k-points) on 4 vCPUs (AMD EPYC).", "r²SCAN single point with band energies, 3 runs (10 atoms, 50 k-points): from 9 s (bands at 30 k-points) to 14 s (bands at 52 k-points) on 4 vCPUs (AMD EPYC), summing to 37 s.", "r²SCAN+SOC single point with band energies (10 atoms, 50 k-points, with a search for the band edges over many further k-points): 9 s on 16 vCPUs (AMD EPYC).", "Together these used 9.7 vCPU-minutes.", "Of these, the runs added for a study of the band edges with spin–orbit coupling (methods run: r²SCAN, r²SCAN+SOC) used 5.9 vCPU-minutes.", "A calculation may also rest on runs that weren't added for it."]}}